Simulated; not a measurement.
{"step": "SiH3* → SiH2* + H*", "face": "Mo(111)", "about": "Part of a network of reactions for the thermal atomic layer deposition of Mo on itself. The slab was cut from the crystal at rev-vdW-DF2's lattice (a = 3.149 Å), and is 9.7 Å thick, with its lowest 50% of atoms held. In rev-vdW-DF2 its surface energy is 8% above that of the lowest face that was tried, (110). In rev-vdW-DF2's tests of this slab with Cl, CO and an adatom, a finer k-mesh than the energies' moved an energy of adsorption by up to 0.03 eV (1.5%), a wider cell (where the site was the same) by 0.010 eV (0.6%), and more held layers by 0.06 eV (3.7%), where the percentages are of those energies' mean size.", "method": "Plane-wave PAW DFT in our DFT code. rev-vdW-DF2 made the structures and vibrations, from starts that learned potentials proposed, and r²SCAN+rVV10, optB88-vdW and RPBE are single points on those structures. optB88-vdW is close kin to rev-vdW-DF2, so their agreement shows little, and RPBE has no dispersion, so it binds large fragments too weakly. A star marks what is adsorbed. Each fragment is alone in its cell on a clean face, where a film that grows is crowded and rough. Energies are electronic, with no zero-point energy unless they say so. The slab is Mo84, with its lowest 42 atoms held, in a cell of 1.20 nm² by 25 Å, with a dipole correction. Its k-mesh is 2×2 shifted for structures and 3×3 shifted for energies, which are extrapolated from a Gaussian smearing of 0.2 eV. Each energy had a search for lower electronic states. rev-vdW-DF2's also tested for a magnet, and the other methods have spin only where it found one. Wavenumbers are with the slab held still, so by the reduced mass the stretch of a bond to one of its atoms is too low, by up to about half where that atom is much the lighter. Reactants and products are each at their lowest found, and apart, from runs that aren't among those timed here. Atoms count as bonded within 1.22 times the sum of their covalent radii plus 0.1 Å, and hollows of different stacking aren't told apart.", "search": "The learned potential PET-MAD began 18 scans and 40 guesses with the bonds half made, and refined the lowest, which it also tried at 24 other places. Another learned potential climbed from 32 copies of the lowest tops. DFT tried 1 of the lowest paths, and a lower one may exist. Moves between sites and conformers are taken to be faster than the step. One calculator jumped between all these structures, which is the likely cause of any warning on its trajectory's energy.", "known_errors": ["Against 15 barriers of small molecules on Ru, Rh, Ir and NiAl, derived from measurements (three are those of functionals that match molecular beams, one of them RPBE), the mean absolute error was 0.41 eV (46% of the mean size) in rev-vdW-DF2, 0.50 (55%) in r²SCAN+rVV10, 0.35 (39%) in optB88-vdW and 0.16 (18%) in RPBE. On average rev-vdW-DF2 put the 7 from the gas 0.56 eV (77%) too low, the 5 splittings on the surface 0.29 eV (31%) too low and the 3 recombinations 0.28 eV (22%) too high. In rev-vdW-DF2, 29 differences between them of over 0.2 eV (0.87 on average) were 58% off, and 86% had the right sign. So rev-vdW-DF2 missed our pass mark (0.2 eV and 25%, with differences under 50% off and 85% right in sign). RPBE met it. Trends between faces are barely tested. No measured case had a halogen, a precursor or a large ligand, or was on Mo or a silicide.", "A random 162 steps were searched again on PET-MAD alone, about three times as hard and from another seed. In rev-vdW-DF2 its top was over 0.1 eV lower (about 14% of a typical barrier) in 24, and that much higher in 11. Only 10 of the lower ones were converged saddles that lead to the products, and those were at most 0.5 eV lower.", "As a test of the program alone, VASP made r²SCAN+rVV10 single points on the same structures for 1099 steps of smaller fragments without spin. Its barriers differed from our DFT code's by a mean 0.004 eV (0.6% of their mean size), and by at most 0.03."], "outcome": "The top is a saddle that was converged on DFT's forces, with a negative curvature along its mode. DFT relaxations from its two sides gave the structures before and after it. Those could stop at 0.05 eV/Å, so either may be a shelf and no true minimum.", "top_above_the_reactants_eV": {"rev-vdW-DF2": 0.26, "r²SCAN+rVV10": 0.26, "optB88-vdW": 0.29, "RPBE": 0.27, "range": "0.03 eV, 11% of their mean size (0.03 eV without RPBE)"}, "reaction_energy_eV": {"rev-vdW-DF2": -0.22, "r²SCAN+rVV10": -0.25, "optB88-vdW": -0.22, "RPBE": -0.22, "range": "0.03 eV, 13% of their mean size (0.03 eV without RPBE)", "signs": "agree"}, "rates": {"about": "By transition-state theory, at kT/h over the highest in free energy of the top and the two sides, with no tunnelling, diffusion or count of equivalent paths. Where two fragments meet, a constant is per site, and is to be multiplied by both coverages. The adsorbate's atoms vibrate harmonically on a rigid slab, with imaginary modes and those under 50 cm⁻¹ raised to that, which understates the entropy of what is loosely bound.", "°C": [200, 300, 400], "forward": {"rev-vdW-DF2_zero_point_change_to_the_top_eV": -0.06, "rev-vdW-DF2_prefactor_over_the_top_at_300_°C_per_s": "1.1e+13", "log10_rate_constant_per_s": {"rev-vdW-DF2": [10.8, 11.3, 11.6], "r²SCAN+rVV10": [10.9, 11.3, 11.6], "optB88-vdW": [10.6, 11.0, 11.4], "RPBE": [10.7, 11.2, 11.5], "range": [0.3, 0.3, 0.2], "range_without_RPBE": [0.3, 0.3, 0.2]}}, "backward": {"rev-vdW-DF2_zero_point_change_to_the_top_eV": -0.01, "rev-vdW-DF2_prefactor_over_the_top_at_300_°C_per_s": "5.3e+12", "log10_rate_constant_per_s": {"rev-vdW-DF2": [7.7, 8.6, 9.2], "r²SCAN+rVV10": [7.3, 8.3, 9.0], "optB88-vdW": [7.4, 8.3, 9.0], "RPBE": [7.5, 8.5, 9.1], "range": [0.4, 0.3, 0.2], "range_without_RPBE": [0.4, 0.3, 0.2]}}}, "in_rev-vdW-DF2": {"apart": {"SiH3*": "Si to 7 Mo; H to 1 Mo (×3)", "H*": "H to 2 Mo", "SiH2*": "Si to 7 Mo; H to 1 Mo (×2)"}, "along_the_path": {"before": {"eV_against_the_top_on_the_structures_mesh": -0.27, "parting_Si1–H2_Å": 1.64, "bonded": "Si to 7 Mo; H to 1 Mo (×3)"}, "top": {"eV_against_the_top_on_the_structures_mesh": 0.0, "parting_Si1–H2_Å": 1.83, "bonded": "Si to 7 Mo; H to 1 Mo (×3)"}, "after": {"eV_against_the_top_on_the_structures_mesh": -0.44, "parting_Si1–H2_Å": 3.61, "bonded": "Si to 7 Mo; H to 2 Mo; H to 1 Mo (×2)"}}, "at_the_top": {"bonds_to_the_slab_Å": {"Si1–Mo(s)": [2.46, 2.63, 2.65, 2.7, 2.97, 3.02, 3.04], "H2–Mo(s)": [1.86], "H3–Mo(s)": [1.95], "H4–Mo(s)": [1.98]}, "own_bonds_Å": {"Si1–H2": 1.83, "Si1–H3": 1.66, "Si1–H4": 1.62}, "bader_charge_e": -0.77, "bader_charges_e": {"Si1": 0.89, "H2": -0.47, "H3": -0.59, "H4": -0.61}, "work_function_eV": {"clean": 4.27, "with_it": 4.35}, "d_band_centre_of_the_bonded_atoms_when_clean_eV": -0.17, "largest_move_of_a_slab_atom_Å": 0.18, "wavenumbers_cm-1": "596i 215 231 315 448 606 787 913 1136 1331 1417 1461", "structure_Å": "Si1 0.00 0.00 0.84; H2 1.29 -1.22 1.31; H3 -0.63 1.29 1.67; H4 -0.94 -1.05 1.66; Mo(s) -0.03 -0.02 -1.62; Mo(s) -2.57 0.47 -0.70; Mo(s) 0.82 -2.48 -0.67; Mo(s) 1.67 1.93 -0.68; Mo(s) -0.88 2.39 0.08; Mo(s) 2.46 -0.50 0.06; Mo(s) -1.72 -1.94 0.07"}}, "run_times": ["a search for a fragment's poses with the learned potential PET-MAD (88 atoms): 325 s on 16 vCPUs (Intel Xeon).", "a search for a step's saddles with the learned potential PET-MAD (88 atoms): 448 s on 16 vCPUs (AMD EPYC).", "rev-vdW-DF2 search for a saddle and its ends in our DFT code, with the learned potential PET-MAD choosing the steps (88 atoms): 1,586 s on 16 vCPUs (Intel Xeon).", "rev-vdW-DF2 relaxation of a slab in our DFT code (84 atoms): 71 s on 16 vCPUs (Intel Xeon).", "rev-vdW-DF2 single point on a slab in our DFT code, with a search for lower electronic states, 3 runs (84 to 88 atoms): 55 to 929 s each on 16 vCPUs (AMD EPYC, Intel Xeon).", "r²SCAN+rVV10 single point on a slab in our DFT code, with a search for lower electronic states, 2 runs (84 to 88 atoms): 183 to 335 s each on 16 vCPUs (AMD EPYC).", "optB88-vdW single point on a slab in our DFT code, with a search for lower electronic states, 2 runs (84 to 88 atoms): 66 to 81 s each on 16 vCPUs (AMD EPYC, Intel Xeon).", "RPBE single point on a slab in our DFT code, with a search for lower electronic states, 2 runs (84 to 88 atoms): 129 to 168 s each on 16 vCPUs (Intel Xeon).", "searches for saddles and their ends with a learned potential, and not DFT (88 atoms): 19 s on one shared H100.", "rev-vdW-DF2 force constants of an adsorbate by finite differences in our DFT code (88 atoms): 809 s on 16 vCPUs (AMD EPYC)."]}